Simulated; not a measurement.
{"formula": "KCeON", "space_group": "R3m", "property": "refractive index and optical absorption", "method": {"name": "r²SCAN by independent particles, moved to HSE06's gap, without excitons, local fields, phonons or spin–orbit coupling", "program": "dft", "known_error": "In our tests on 54 crystals with direct gaps over 1.2 eV, it missed the refractive index measured below the gap by 3% on average, while Abbe numbers were about a quarter too high, and absorption near the edge was often only half the measured."}, "notes": ["r²SCAN misplaces the f levels of Ce, so the transitions from or to them are unreliable.", "The onsets share the error of HSE06's gap. In our three tests on gaps that end in an empty f level, HSE06 without spin–orbit coupling lay 0 to 1.1 eV above the measured optical gap.", "Coordinates of k are in the reciprocal axes of the conventional cell.", "The remaining notes are on the crystal's structure and ground state.", "The gap in r²SCAN is typically 20 to 30% too narrow, by our tests."], "caution": "Some of these results are doubtful; see the notes after them.", "values": {"refractive_index_at_long_wavelengths": 2.23, "electronic_permittivity": 4.95, "refractive_index_at_589_nm": 2.38, "refractive_index_at_589_nm_by_polarisation": {"across c": 2.51, "along c": 2.08}, "birefringence_at_long_wavelengths": 0.334, "birefringence_at_589_nm": 0.434, "abbe_number": 9.0, "onset_of_direct_absorption_at_1_per_μm_eV": 3.23, "onset_above_band_gap_eV": 0.02, "onset_of_direct_absorption_at_10_per_μm_eV": 3.27, "direct_absorption_at_589_nm_per_μm": 0, "efficiency_of_an_ideal_solar_cell_0.5_μm_thick_by_direct_absorption_percent": 2.6}, "structure": {"cell": {"a": 3.583, "c": 19.225}, "sites": [["K", "3a", 0, 0, 0], ["Ce", "3a", 0, 0, 0.171], ["O", "3a", 0, 0, 0.775], ["N", "3a", 0, 0, 0.5582]], "relaxed_in": "r²SCAN", "starting_structure": "a calculated one from the Alexandria database"}, "ground_state": {"method": "r²SCAN", "program": "dft", "energy_above_hull_meV_per_atom": 33, "magnetic_order": "none"}, "notes_on_the_results": {"notes": ["Every transition is moved up by 1.21 eV, which makes the least direct gap 3.23 eV, as in HSE06. The band gap in HSE06 is 3.21 eV, and without phonons nothing is absorbed between the two.", "The transition across r²SCAN's least direct gap, at a point near k = (0.04, 0.48, 1), is weak: its Kane energy 2|p|²/m is 0.09 eV, as a mean over polarisations (0.12 across c and 0.05 along c). That is summed over the 2 transitions within about 0.03 eV of the lowest. No transition at that point up to 3.0 eV higher has a mean Kane energy of 1 eV. But absorption is strong just above that gap, so the transition across the least direct gap doesn't describe the edge.", "Up to 10 eV, the mean ε₂, smoothed by 0.1 eV, has 7 peaks, of which the lowest in energy and the most prominent are 6.3 at 3.5 eV, 5.2 at 6.2 eV, 4.8 at 7.0 eV and 5.0 at 9.8 eV.", "Spin–orbit coupling, which is left out, narrows the least direct gap by 0.14 eV, and may move the onsets by as much."]}, "run_times": {"this_property": ["HSE06 single point with band energies (4 atoms, 196 k-points, bands at 5 k-points): 38 s on 16 vCPUs (Intel Xeon).", "r²SCAN single point with independent-particle optics (4 atoms, 256 k-points, 43 bands, k·p interpolation between the k-points): 19 s on 4 vCPUs (Intel Xeon).", "r²SCAN single point with independent-particle optics (4 atoms, 256 k-points, 1 k-point for the optics, 19 empty bands): 12 s on 4 vCPUs (Intel Xeon).", "Together these used 12 vCPU-minutes."]}}